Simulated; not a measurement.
{"formula": "RbGeBr2Cl", "space_group": "P4/mmm", "property": "orbital make-up of the electronic states", "method": {"name": "r²SCAN+rVV10, with Löwdin's projections of the states", "program": "our DFT code", "known_error": "In our tests on 61 crystals, our DFT code and VASP agreed within 0.05 eV on a centre and 1 point on a share nine times in ten, but another choice of orbitals often changes a share by 10 to 60% of itself, and typically moves a centre by 0.1 eV, or by 0.3 for an early metal's d and 0.7 for a metal's p."}, "notes": ["Our DFT code projects the states on free atoms' orbitals, made orthogonal by Löwdin's method, and our own script averages over energy, so counts and shares are approximate.", "A shell's centre is the mean energy of the middle 80% of its filled states, over all its element's atoms, and its marks are the means around their 10% and 90% points. Its count includes its share of the bonds, so a formally empty shell has one too.", "Energies are from the valence-band top, and states are counted down to −17 eV. A shell may have gaps between its marks, so its centre is a mean and needn't be a level. Weight in a distant band can pull a mark far out, and the centre too.", "The shares of the highest filled and the lowest empty state are means over any states that are degenerate with them. Those within 0.3 eV can differ, since a flatter band nearby can outweigh that state.", "The rest of the states lies in shells that aren't named, such as most elements' outer s, or in no orbital, as between the atoms. Most metals' empty p shells aren't projected on, so their neighbours' counts and shares take in part of that weight.", "These states are calculated without spin–orbit coupling, which would split Br 4p and Rb 4p."], "caution": "Some of these results are doubtful; see the notes after them.", "structure": {"cell": {"a": 5.464, "c": 5.173}, "sites": [["Rb", "1a", 0, 0, 0], ["Ge", "1d", 0.5, 0.5, 0.5], ["Br", "2e", 0, 0.5, 0.5], ["Cl", "1c", 0.5, 0.5, 0]], "relaxed_in": "r²SCAN+rVV10", "starting_structure": "a calculated one from the Alexandria database"}, "values": {"filled_shells": {"Rb 4p": {"electrons_per_atom": 6.0, "centre_eV": -11.87, "lower_mark_eV": -11.9, "upper_mark_eV": -11.8}, "Ge 4s": {"electrons_per_atom": 1.9, "centre_eV": -7.69, "lower_mark_eV": -11.8, "upper_mark_eV": -1.9}, "Ge 4p": {"electrons_per_atom": 1.7, "centre_eV": null, "lower_mark_eV": null, "upper_mark_eV": -2.8}, "Br 4p": {"electrons_per_atom": 5.4, "centre_eV": -3.81, "lower_mark_eV": -5.9, "upper_mark_eV": -2.8}, "Cl 3p": {"electrons_per_atom": 5.5, "centre_eV": -4.19, "lower_mark_eV": -6.4, "upper_mark_eV": -3.0}}, "shares_within_0.3_eV_of_the_valence_band_top_percent": {"Br 4p": 37, "Ge 4s": 35, "Cl 3p": 14, "Ge 4p": 11, "the rest": 3}, "shares_within_0.3_eV_of_the_conduction_band_bottom_percent": {"Ge 4p": 83, "Br 4p": 2, "Cl 3p": 1, "the rest": 14}, "shares_of_the_highest_filled_state_percent": {"Br 4p": 41, "Ge 4s": 41, "Cl 3p": 18}, "shares_of_the_lowest_empty_state_percent": {"Ge 4p": 86, "the rest": 14}}, "ground_state": {"method": "r²SCAN+rVV10", "program": "our DFT code", "energy_above_hull_meV_per_atom": 38, "magnetic_order": "none"}, "notes_on_the_results": {"notes": ["Part of Ge 4p lies far down, among the s bands, which pull its lower mark down to −16.3 eV, and can pull its centre too, which comes out at −6.70 eV, so neither is given as a value.", "The highest energy at which Rb 4p holds most of the states is −11.83 eV, and the next band begins 1.20 eV above that.", "At the valence-band top the band is so light that few k-points lie near it, so the shares within 0.3 eV of it may be off by 10 points.", "The remaining notes are on the crystal's structure and ground state.", "In r²SCAN+rVV10, a gap as narrow as this crystal's is often half the real one, or less."]}, "run_times": {"this_property": ["Our DFT code, r²SCAN+rVV10 single point with density of states (5 atoms, 6×6×6 k-mesh, 1,100-point k-mesh for the density of states): 7 s on 16 vCPUs (Intel Xeon)."]}}